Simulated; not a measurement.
{"formula": "CsBa2Cr2F11", "space_group": "I4/mmm", "property": "altermagnetism and spin splitting", "method": {"name": "r²SCAN+U (U = 1 eV on Cr)", "program": "dft", "known_error": "Its classing of a given order agreed with a second analysis for all 137 antiferromagnets in our tests, so it is as sure as the calculated order and structure."}, "notes": ["The remaining notes are on the crystal's structure and ground state.", "In our tests on five chlorides and bromides, the gap in r²SCAN with a U was up to 1.5 eV too narrow. We have tested no fluoride, whose gap may be several eV too narrow.", "r²SCAN+U can choose the wrong magnetic order, or give one to a crystal that really has none."], "values": {"is_altermagnet": false, "largest_spin_moment_within_a_sphere_μB": 2.39}, "structure": {"cell": {"a": 6.022, "c": 15.205}, "sites": [["Cs", "2a", 0, 0, 0], ["Ba", "4d", 0, 0.5, 0.25], ["Cr", "4e", 0, 0, 0.3736], ["F", "2b", 0, 0, 0.5], ["F", "4e", 0, 0, 0.2486], ["F", "16m", 0.2238, 0.2238, 0.3654]], "relaxed_in": "r²SCAN+U (U = 1 eV on Cr)", "starting_structure": "a measured one from the Crystallography Open Database"}, "ground_state": {"method": "r²SCAN+U", "program": "dft", "energy_above_hull_meV_per_atom": 0, "magnetic_order": "antiferromagnetic"}, "notes_on_the_results": {"notes": ["In the calculated order, spins are opposed in all of the Cr–Cr pairs at 3.84 Å. The real crystal's pattern can be another.", "It isn't an altermagnet, since an inversion takes one spin's atoms to the other's, which makes the two spins' bands the same at every k-point. None of the orders that were searched is one."]}}